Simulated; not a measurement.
{"what": "The passage of one Ru atom through monolayer 1H-MoS₂ with two S vacancies, one in each face and as close as they can be.", "series": ["Metals through monolayer 1H-MoS₂ with two S vacancies, one in each face and as close as they can be (the metal changes)", "Ru through monolayer 1H-MoS₂ with two S vacancies, one in each face and as close as they can be, under biaxial tension (the strain changes)", "Ru through openings in monolayer 1H-MoS₂ (the opening changes)", "Ru through sheets with two chalcogen vacancies, one in each face and as close as they can be (the sheet changes)"], "method": "Plane-wave PAW DFT in our DFT code, with a smooth cutoff about 450 eV, Gaussian smearing of 0.01 eV, a dipole correction and a search for lower electronic states at each minimum and top. Structures, and every value that names no other method, are from r²SCAN+rVV10 on Γ alone, at its own lattice constant. The values of HSE06+rVV10, rev-vdW-DF2, RPBE are single points at those structures, and not their own minima or saddles. HSE06's rVV10 has our DFT code's own fitted damping. RPBE has no dispersion. Each value under energies includes the change that r²SCAN+rVV10 gave on a Γ-centred 3×3 k-mesh. The periodic cell is neutral, with one guest, and the sheet free-standing, with no substrate, metal film or field. Energies are static, with no zero-point or thermal terms, and with collinear spin and no spin–orbit coupling.", "search": "The learned potential PET-MAD-S 1.6 proposed the structures: it dropped the atom on up to ten spots of each face (or of one, where they're alike) and put it at 16 random places in the sheet, all within 2.4 Å of the defect's middle, and relaxed 10 ways through, of which 1 had its minima relaxed in DFT. The minima and tops given here were then relaxed in r²SCAN+rVV10, with every atom free and the cell fixed, the tops by a climbing elastic band. The atom was also dropped into the widest channel in r²SCAN+rVV10 itself. The path is the lowest over all those hops, which may be joined through copies by symmetry. Hops that looked far lower than the highest weren't climbed. No path was tried on which the atom stays behind in place of one of the sheet's, so a lower route may exist.", "lab_check": "The barriers are unchecked, as we found no measured one for a metal's passage through a known opening. Against related measurements, mostly on supported sheets or bulk crystals, r²SCAN+rVV10 missed two of our marks. Taking a top under the free atom's energy plus 0.3 eV as passable, it gave 4 of 5 reported outcomes (3 of them inferred with DFT's help), but not the only one that was blocked, Au at bilayer silica. For K on graphene it gave a binding 46% (0.46 eV) stronger, and a height just over 7% lower, than those on graphite, against marks of 25% and 7%. It met our marks on 6 bond lengths in graphene's holes (1.2% off on average; 4 are EXAFS fits of N-doped carbon powders) and on adatoms' sites and magnetism (5 of 6 right, but not Co's site).", "known_errors": "The search can miss a lower path or minimum. A second one, with other random starts and twice the effort, moved 5 of 58 random cases' barriers by over 0.1 eV: one down by 0.4 eV (53%), and four up by 8 to 14%. Another learned potential led DFT to a barrier over 0.1 eV lower in 2 of 27 (by 4 to 5%), and to such a deeper minimum in 1 of 28 (by 7% of its binding). Cells about twice as large moved 10 barriers by 0.05 eV on average (1.5% of their mean, but 45% of the smallest), and their binding energies by up to 7%, though the cases that depend most on the k-mesh weren't among them. In 4 cases VASP, on the same structures, differed by up to 0.02 eV in the barrier (at most 8%) and up to 0.13 eV in the binding energy (29% of that one).", "definitions": "A minimum counts if the guest has pulled none of the sheet's atoms from its place and lies within 3.2 Å of the defect's axis, or else only where no other was found. A landing is the lowest such one that an atom dropped from that side relaxed into, which can lie within the sheet, or at which the proposed paths stopped at over 2.1 Å from the middle on that side, if the way from there has the same top. A barrier is the path's top over that landing, so it leaves out the energy to get away again afterwards. The binding energy is the free atom's and the empty sheet's, less that of the deepest minimum that counts, which needn't lie on the path. A height is over the sheet's middle plane, as that lies about the atom. The solid metal is hcp Ru.", "empty_sheet": {"cell": "Mo27S52", "unstrained_lattice_constant_A": 3.172, "faces_are_alike": true, "widest_straight_channel_radius_to_the_nuclei_A": 1.73, "cell_moment_muB": {"r²SCAN+rVV10": 0.0, "HSE06+rVV10": 0.0, "rev-vdW-DF2": 0.0, "RPBE": 0.0}, "highest_filled_and_lowest_empty_level_from_the_upper_vacuum_eV": {"r²SCAN+rVV10": [-6.07, -4.88], "HSE06+rVV10": [-6.38, -4.7]}, "about": "This is the lowest form that was found from starts near the plain cut. One whose atoms have hopped to other sites could be lower.", "largest_move_as_the_opening_relaxed_A": 0.18}, "free_atom_moment_muB": {"r²SCAN+rVV10": 4.0, "HSE06+rVV10": 4.0, "rev-vdW-DF2": 4.0, "RPBE": 4.0}, "energies": {"barrier_from_above_eV": {"r²SCAN+rVV10": 2.73, "HSE06+rVV10": 2.71, "rev-vdW-DF2": 2.44, "RPBE": 2.87}, "binding_energy_eV": {"r²SCAN+rVV10": 4.72, "HSE06+rVV10": 4.55, "rev-vdW-DF2": 4.88, "RPBE": 3.85}, "top_over_the_free_atom_eV": {"r²SCAN+rVV10": -1.98, "HSE06+rVV10": -1.84, "rev-vdW-DF2": -2.44, "RPBE": -0.98}, "deepest_minimum_over_the_solid_metal_eV": {"r²SCAN+rVV10": 1.96}, "top_over_the_solid_metal_eV": {"r²SCAN+rVV10": 4.69}, "deepest_minimum_over_an_adatom_on_the_perfect_sheet_eV": {"r²SCAN+rVV10": -1.87, "HSE06+rVV10": -2.06, "rev-vdW-DF2": -1.69, "RPBE": -1.59}, "top_over_an_adatom_on_the_perfect_sheet_eV": {"r²SCAN+rVV10": 0.87, "HSE06+rVV10": 0.65, "rev-vdW-DF2": 0.75, "RPBE": 1.28}}, "agreement": {"barrier_from_above": "The 4 functionals span 0.43 eV (16% of r²SCAN+rVV10's value), and agree on the sign.", "binding_energy": "The 4 functionals span 1.03 eV (22% of r²SCAN+rVV10's value), and agree on the sign.", "top_over_the_free_atom": "The 4 functionals span 1.46 eV (74% of r²SCAN+rVV10's value), and agree on the sign."}, "rates": {"about": "log₁₀ of the passages a second of an atom at the upper landing, by Arrhenius's law with an assumed, and not calculated, attempt frequency of 10¹³ per second. It leaves out getting away on the far side, and the atom's leaving by easier ways.", "at_100_C": {"r²SCAN+rVV10": -23.9, "HSE06+rVV10": -23.6, "rev-vdW-DF2": -20.0, "RPBE": -25.8, "spread_in_decades": 5.8}, "at_400_C": {"r²SCAN+rVV10": -7.4, "HSE06+rVV10": -7.3, "rev-vdW-DF2": -5.3, "RPBE": -8.5, "spread_in_decades": 3.2}}, "landing_from_above": {"height_A": 1.94, "nearest_neighbours_A": {"Mo": [2.58, 2.58, 2.62]}, "guest_hirshfeld_moment_muB": 1.86, "guest_bader_charge_e": 0.12, "largest_move_of_a_sheet_atom_A": 0.07, "cell_moment_muB": {"r²SCAN+rVV10": 2.0, "HSE06+rVV10": 2.0, "rev-vdW-DF2": 2.0, "RPBE": 2.0}, "highest_filled_and_lowest_empty_level_from_the_upper_vacuum_eV": {"r²SCAN+rVV10": [-5.36, -4.61], "HSE06+rVV10": [-5.88, -4.38]}}, "top_of_the_path": {"height_A": -0.0, "nearest_neighbours_A": {"Mo": [2.19, 2.2, 2.32]}, "guest_hirshfeld_moment_muB": 0.91, "guest_bader_charge_e": -0.37, "largest_move_of_a_sheet_atom_A": 0.71, "cell_moment_muB": {"r²SCAN+rVV10": 2.0, "HSE06+rVV10": 2.0, "rev-vdW-DF2": 2.0, "RPBE": 2.0}, "highest_filled_and_lowest_empty_level_from_the_upper_vacuum_eV": {"r²SCAN+rVV10": [-5.78, -5.51], "HSE06+rVV10": [-6.07, -5.46]}, "energy_of_bending_the_sheet_alone_eV": 3.68}, "path": {"about": "From above to below, in r²SCAN+rVV10, without the finer mesh. Energies count from the landing from above, and the images' include the smearing's entropy.", "steps": [{"minimum_eV": 0.0, "height_A": 1.94, "nearest_neighbours_A": {"Mo": [2.58, 2.58, 2.62]}}, {"hop": "climbed", "top_eV": 2.68, "images_height_A": [1.94, 1.4, 0.81, -0.0, -0.76, -1.39, -1.94], "images_eV": [0.0, 0.82, 1.38, 2.68, 1.44, 0.82, 0.0], "images_cell_moment_muB": [2.0, 0.0, 0.0, 2.0, 0.0, 0.0, 2.0]}, {"minimum_eV": 0.0, "height_A": -1.94, "nearest_neighbours_A": {"Mo": [2.58, 2.58, 2.62]}}], "crosses_this_far_from_the_axis_A": 0.3}, "structures": {"about": "Cartesian positions in Å, from r²SCAN+rVV10, of the guest and of 24 of the sheet's atoms about its way.", "cell": [[14.276, 8.242, 0.0], [-14.276, 8.242, 0.0], [0.0, 0.0, 17.0]], "empty": ["Mo 3.12 -1.80 0.00", "Mo 1.43 0.82 0.00", "S 3.05 0.02 1.55", "S 3.05 0.02 -1.55", "Mo 4.71 0.92 0.00", "Mo -1.43 0.82 0.00", "Mo -3.15 3.62 0.00", "S -1.54 2.63 1.55", "S -1.54 2.63 -1.55", "Mo 0.00 3.60 0.00", "S 1.54 2.63 1.55", "S 1.54 2.63 -1.55", "Mo 3.15 3.62 0.00", "Mo -1.56 -4.54 0.00", "Mo -3.12 -1.80 0.00", "S -1.51 -2.65 1.55", "S -1.51 -2.65 -1.55", "Mo 1.56 -4.54 0.00", "Mo 0.00 -1.65 0.00", "S 1.51 -2.65 1.55", "S 1.51 -2.65 -1.55", "Mo -4.71 0.92 0.00", "S -3.05 0.02 1.55", "S -3.05 0.02 -1.55"], "landing_from_above": ["Ru 0.00 0.04 1.93", "Mo 3.14 -1.81 0.00", "Mo 1.48 0.87 -0.02", "S 3.07 0.01 1.55", "S 3.09 0.00 -1.56", "Mo 4.73 0.92 0.00", "Mo -1.48 0.87 -0.02", "Mo -3.15 3.63 0.00", "S -1.53 2.65 1.56", "S -1.54 2.68 -1.57", "Mo 0.00 3.63 0.00", "S 1.53 2.65 1.56", "S 1.54 2.68 -1.57", "Mo 3.15 3.63 0.00", "Mo -1.57 -4.55 0.00", "Mo -3.14 -1.81 0.00", "S -1.52 -2.66 1.56", "S -1.55 -2.67 -1.57", "Mo 1.57 -4.55 0.00", "Mo 0.00 -1.72 -0.01", "S 1.52 -2.66 1.56", "S 1.55 -2.67 -1.57", "Mo -4.73 0.92 0.00", "S -3.07 0.01 1.55", "S -3.09 0.00 -1.56"], "top_of_the_path": ["Ru 0.06 0.26 0.00", "Mo 3.18 -1.79 0.00", "Mo 2.10 1.06 -0.01", "S 3.36 -0.02 1.63", "S 3.36 -0.02 -1.65", "Mo 4.92 0.89 0.00", "Mo -2.02 0.97 0.01", "Mo -3.20 3.69 0.00", "S -1.61 2.75 1.57", "S -1.62 2.75 -1.57", "Mo 0.01 3.62 0.00", "S 1.65 2.80 1.58", "S 1.65 2.81 -1.59", "Mo 3.21 3.74 0.00", "Mo -1.63 -4.61 0.00", "Mo -3.22 -1.83 0.00", "S -1.63 -2.76 1.59", "S -1.63 -2.76 -1.59", "Mo 1.60 -4.58 0.00", "Mo -0.05 -2.06 0.00", "S 1.58 -2.73 1.58", "S 1.58 -2.73 -1.57", "Mo -4.90 0.90 0.00", "S -3.34 -0.04 1.64", "S -3.34 -0.04 -1.63"]}, "run_times": ["relaxation with r²SCAN+rVV10 in our DFT code (3 atoms): 6 s on 8 vCPUs (AMD EPYC).", "starting structures, relaxed by the learned potential PET-MAD-S 1.6 (79 atoms): 47 s on 4 vCPUs (AMD EPYC).", "r²SCAN+rVV10 relaxations in our DFT code, with searches for lower electronic states, 18 runs (79 to 80 atoms): 88 to 346 s each on 16 vCPUs (AMD EPYC).", "a search for resting places and paths, by the learned potential PET-MAD-S 1.6 (80 atoms): 952 s on 8 vCPUs (AMD EPYC).", "r²SCAN+rVV10 climbing elastic band in our DFT code, with a search for lower electronic states at its top (80 atoms): 1,649 s on 16 vCPUs (AMD EPYC).", "single points in our DFT code, with searches for lower electronic states, by r²SCAN+rVV10, rev-vdW-DF2, RPBE, 4 runs (1 to 80 atoms): 30 to 624 s each on 16 vCPUs (AMD EPYC).", "HSE06+rVV10 single point in our DFT code, started from r²SCAN+rVV10's, with searches for lower electronic states, 3 runs (1 to 80 atoms): 26 to 71 s each on one H200.", "single points in our DFT code, with searches for lower electronic states, by r²SCAN+rVV10 (79 atoms): 242 s on 16 vCPUs (AMD EPYC).", "HSE06+rVV10 single point in our DFT code, started from r²SCAN+rVV10's, with searches for lower electronic states (79 atoms): 34 s on one H100.", "r²SCAN+rVV10 relaxation of the solid metal in our DFT code (2 atoms): 10 s on 8 vCPUs (AMD EPYC)."]}